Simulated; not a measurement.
{"formula": "Zr4Zn2In", "space_group": "Cc", "property": "electric field gradients and quadrupole couplings", "method": {"name": "r²SCAN", "program": "dft", "known_error": "In our tests on 74 crystals, 83 quadrupole couplings of various elements lay typically 10% from the measured ones, and within 25% four times in five, though small ones can be far off."}, "notes": ["The gradients are for atoms at rest. Vzz is the tensor's principal value of largest size. A coupling is the size of eQVzz/h, for the isotope's tabulated quadrupole moment Q (Stone, IAEA, INDC(NDS)-0833, 2021). A site's number counts its element's sites in the structure's order.", "Spin–orbit coupling is left out, which can move the gradients at and beside In. In our tests it moved some heavy elements' by next to nothing, and Bi's in Bi₂Se₃ by over half."], "caution": "Some of these results are doubtful; see the notes after them.", "structure": {"cell": {"a": 8.078, "b": 13.121, "c": 6.017, "beta": 115.38}, "sites": [["Zr", "4a", 0, 0.0333, 0], ["Zr", "4a", 0.101, 0.3936, 0.4605], ["Zr", "4a", 0.1712, 0.1799, 0.7597], ["Zr", "4a", 0.3404, 0.1932, 0.3492], ["Zn", "4a", 0.3415, 0.0016, 0.5541], ["Zn", "4a", 0.4498, 0.3093, 0.7693], ["In", "4a", 0.2277, 0.3841, 0.0239]], "relaxed_in": "r²SCAN", "starting_structure": "a calculated one from the Alexandria database"}, "values": {"sites": {"Zr1": {"Vzz_1e21_V_per_m2": -3.11, "asymmetry": 0.54, "isotope": "91Zr", "quadrupole_coupling_size_MHz": 13.2, "highest_NQR_line_MHz": 3.78}, "Zr2": {"Vzz_1e21_V_per_m2": -3.87, "asymmetry": 0.71, "isotope": "91Zr", "quadrupole_coupling_size_MHz": 16.5, "highest_NQR_line_MHz": 4.57}, "Zr3": {"Vzz_1e21_V_per_m2": -4.29, "asymmetry": 0.56, "isotope": "91Zr", "quadrupole_coupling_size_MHz": 18.3, "highest_NQR_line_MHz": 5.2}, "Zr4": {"Vzz_1e21_V_per_m2": -3.16, "asymmetry": 0.59, "isotope": "91Zr", "quadrupole_coupling_size_MHz": 13.4, "highest_NQR_line_MHz": 3.8}, "Zn1": {"Vzz_1e21_V_per_m2": -4.77, "asymmetry": 0.27, "isotope": "67Zn", "quadrupole_coupling_size_MHz": 14.1, "highest_NQR_line_MHz": 4.16}, "Zn2": {"Vzz_1e21_V_per_m2": 6.32, "asymmetry": 0.17, "isotope": "67Zn", "quadrupole_coupling_size_MHz": 18.6, "highest_NQR_line_MHz": 5.56}, "In": {"Vzz_1e21_V_per_m2": 10.9, "asymmetry": 0.82, "Vzz_axis": "at 85° to its shortest bond (to Zr)", "isotope": "115In", "quadrupole_coupling_size_MHz": 204, "highest_NQR_line_MHz": 32.1}}}, "ground_state": {"method": "r²SCAN", "program": "dft", "energy_above_hull_meV_per_atom": 80, "magnetic_order": "none"}, "notes_on_the_results": {"notes": ["By Löwdin's projections, In's p orbital along the axis of Vzz holds 0.91 electrons, and the two across it 0.96 each on average. These counts move charge from anions to cations, so they compare only between sites with like neighbours, and to about 0.03 electron. In our tests an imbalance of under 0.2 electron followed the gradient poorly.", "At Zr1, Zr2, Zr3, Zr4, Zn1 and Zn2, a coarser mesh of k-points may change the gradient by up to a quarter, or by 0.04 × 10²¹ V/m² where it is small.", "Where the asymmetry is near 1, Vzz's sign and axis say little."]}, "run_times": {"this_property": ["r²SCAN single point with electric field gradients, 2 runs (14 atoms): 27 s (336 k-points) and 31 s (672 k-points) on 16 vCPUs (AMD EPYC).", "r²SCAN single point (14 atoms, 336 k-points): 47 s on 16 vCPUs (AMD EPYC).", "Together these used 28 vCPU-minutes."]}}